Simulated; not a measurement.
{"material": "amorphous Si₀.₉Y₀.₁O₁.₉₅ on monolayer WS₂", "family": "amorphous insulators on monolayer channels", "design": {"channel": "WS2", "host": "Si", "guest": "Y", "share": 0.1, "nitrogen": 0}, "what": "one periodic stack of amorphous Si₀.₉Y₀.₁O₁.₉₅ and monolayer WS₂, with two interfaces", "formula": "W12Y4H8O86S24Si38", "method": "A stack is periodic, with one perfect trigonal prismatic sheet of 12 formula units between the two faces of a film of the insulator. The film was melted and quenched alone by the learned potential PET-MAD, with every mass set to 25 u, and four hydrogens on each face, which extra anions balance (two H₂O in an oxide). Restraints kept it within 21 Å, the anions apart, and each hydrogen on an anion near its face. That potential, with D3's dispersion, laid the sheet on the film and set the stack's height. Then r²SCAN+rVV10 relaxed its atoms for up to about eight steps at Γ, and r²SCAN at one other k-point lined up the sheet and the film's middle by the potentials at their atoms. The insulator's edges are medians over 6 cells of the glass alone, which PET-MAD quenched and r²SCAN relaxed. They are from PBE0 with 1/ε∞ of exact exchange, in one snapshot of PET-MAD's zero-point and 300 K vibrations. The sheet is cut from the 2H crystal, as r²SCAN+rVV10 relaxes that. Its edges are the free sheet's in HSE06, each moved as spin–orbit coupling moves r²SCAN's. The code is our DFT code, but for the crystal, the spin–orbit shifts and the glass's ε∞, which are VASP's.", "check_against_measurements": {"summary": "This method failed its check, against 20 barriers for holes by photoemission on MoS₂ and WS₂ of one or more layers. A change of insulator was 1.31 eV off (root mean square), where 0.5 was allowed and predicting no change gives 1.28. The values were 1.0 eV off, and the worst, one each of TiO₂ and ZnO, 2.5 eV. Three changes of channel on silica were 0.95 eV off, against 0.57. Six conduction edges by internal photoemission were from 0.4 eV too low to 1.4 eV too high. These figures are from before hydrogen was tethered to the anions in the melt. The channel's gap, which the barrier for electrons subtracts, is unchecked, as are the density, the permittivity and the bonds.", "properties": {}}, "caveats": ["The barriers rest on the dipoles of the film's faces, which the potential and the assumed amount of hydrogen set, and the standard errors leave that out. The potential feels no long-range field, and nothing keeps a film unpolarised. So a stack's barriers are for the film's middle, between faces whose own can differ by 2 eV. An insulator that is grown on a sheet may meet it quite differently, and its screening of the sheet's gap isn't included.", "A stack has a gap if r²SCAN gives it over 0.3 eV at its one k-point. The others are averaged in, and the mean is unsound if they are the majority.", "By our own rule, a cell is partly crystallised if its cations' strongest Bragg peak is over half a perfect crystal's. Glassy ones have 0.15 to 0.4 of it, and some lie between.", "The hybrid's gaps of these glasses can miss those of real films by about 2 eV either way. Silica's is 9.9 eV against a measured 8.9 (Afanas'ev and Stesmans, 2000).", "The quick quench leaves defects in some films, such as molecules of water, or silicon with under four anions."], "against_photoemission": "This very pair wasn't compared. In the check's SiO₂ on monolayer WS₂, the barrier for holes is 0.97 eV above one group's measured value. In the check's SiO₂ on multilayer WS₂, the insulator's conduction edge over the channel's valence edge is 0.59 eV above one group's measured value, and the barrier for holes is 0.85 eV above one group's measured value. This design may miss by another amount.", "this_stack": {"electron_barrier_ev": 2.105, "hole_barrier_ev": 4.656, "r2scan_gap_at_one_k_point_ev": 2.465}, "mean_of_all_stacks": {"electron_barrier_ev": 2.53, "hole_barrier_ev": 4.235, "percent_with_a_gap": 100.0}, "partly_crystallised": false, "strongest_bragg_peak_of_the_cations": 0.214, "closest_pair_across_without_hydrogen": {"atoms": "S–O", "angstrom": 2.9}, "hydrogens_on_no_anion": 0, "oxygens_with_two_or_more_hydrogens": 1, "silicons_with_under_four_anions": 0, "quench_ps": 13.8, "structure_from_learned_potential": {"lattice_angstrom": [[10.97, 0.0, 0.0], [-5.485, 9.5, 0.0], [0.0, 0.0, 26.175]], "sites_fractional": [["W", 0.1764, 0.6799, 0.0659], ["S", 0.8421, 0.3457, 0.0061], ["S", 0.8437, 0.3471, 0.1254], ["W", 0.3426, 0.0132, 0.0665], ["S", 0.0101, 0.6802, 0.0061], ["S", 0.0096, 0.68, 0.1253], ["W", 0.1768, 0.1801, 0.0657], ["S", 0.8427, 0.8463, 0.0059], ["S", 0.8429, 0.8467, 0.1255], ["W", 0.3431, 0.5134, 0.0661], ["S", 0.0096, 0.1795, 0.0059], ["S", 0.0091, 0.1799, 0.1245], ["W", 0.5099, 0.8467, 0.0665], ["S", 0.177, 0.5139, 0.0061], ["S", 0.176, 0.5133, 0.1252], ["W", 0.51, 0.3472, 0.0657], ["S", 0.1776, 0.0138, 0.0064], ["S", 0.1759, 0.0142, 0.1257], ["W", 0.6765, 0.6799, 0.0658], ["S", 0.3432, 0.3471, 0.0061], ["S", 0.3441, 0.347, 0.125], ["W", 0.8427, 0.0124, 0.0658], ["S", 0.5094, 0.6808, 0.0068], ["S", 0.5102, 0.68, 0.1256], ["W", 0.676, 0.1801, 0.0662], ["S", 0.3438, 0.8471, 0.0069], ["S", 0.3425, 0.8462, 0.1259], ["W", 0.8427, 0.5132, 0.0656], ["S", 0.5082, 0.1794, 0.007], ["S", 0.5097, 0.1811, 0.1259], ["W", 0.0098, 0.847, 0.0657], ["S", 0.6762, 0.5135, 0.006], ["S", 0.6763, 0.5135, 0.1253], ["W", 0.0097, 0.3471, 0.0655], ["S", 0.6759, 0.013, 0.0069], ["S", 0.6772, 0.0141, 0.1258], ["Y", 0.4322, 0.254, 0.692], ["O", 0.5567, 0.8926, 0.8909], ["O", 0.1216, 0.9591, 0.8802], ["Si", 0.8398, 0.5188, 0.5242], ["Si", 0.5133, 0.4974, 0.8616], ["Si", 0.9945, 0.3719, 0.7818], ["Y", 1.0, 0.0384, 0.5141], ["Si", 0.2382, 0.5837, 0.6246], ["O", 0.3691, 0.2543, 0.4907], ["Si", 0.296, 0.5295, 0.8079], ["O", 0.3195, 0.5177, 0.7464], ["Si", 0.3282, 0.3062, 0.5434], ["O", 0.2449, 0.5906, 0.5635], ["O", 0.3893, 0.3859, 0.4009], ["Si", 0.3112, 0.236, 0.4327], ["O", 0.5418, 0.6407, 0.8922], ["Si", 0.7393, 0.7156, 0.8005], ["O", 0.9714, 0.2131, 0.7872], ["O", 0.6445, 0.8027, 0.2694], ["O", 0.1001, 0.3756, 0.3769], ["Si", 0.2591, 0.9166, 0.7429], ["O", 0.7754, 0.7232, 0.7403], ["O", 0.5272, 0.9445, 0.5164], ["O", 0.625, 0.4698, 0.6994], ["O", 0.2743, 0.8739, 0.5517], ["O", 0.4107, 0.9238, 0.7354], ["O", 0.5194, 0.5694, 0.3277], ["O", 0.572, 0.2036, 0.7383], ["Si", 0.677, 0.4479, 0.287], ["O", 0.6492, 0.1681, 0.4321], ["Si", 0.4419, 0.9848, 0.5558], ["O", 0.894, 0.8811, 0.4427], ["Si", 0.3737, 0.8045, 0.368], ["O", 0.1017, 0.5914, 0.6427], ["O", 0.3335, 0.1281, 0.4004], ["O", 0.1703, 0.4482, 0.4751], ["O", 0.713, 0.4326, 0.5656], ["O", 0.0326, 0.5631, 0.3323], ["O", 0.7951, 0.5494, 0.3269], ["O", 0.3465, 0.9074, 0.3346], ["Si", 0.1014, 0.8008, 0.5577], ["Si", 0.5708, 0.2914, 0.5846], ["O", 0.3698, 0.9831, 0.8923], ["O", 0.8188, 0.1981, 0.6654], ["Si", 0.5282, 0.0223, 0.8781], ["O", 0.4191, 0.5544, 0.236], ["O", 0.6593, 0.886, 0.4483], ["Si", 0.9959, 0.9539, 0.8464], ["O", 0.0571, 0.0342, 0.7919], ["Si", 0.2727, 0.4268, 0.2598], ["Si", 0.5383, 0.7624, 0.8569], ["O", 0.0754, 0.81, 0.6192], ["O", 0.6787, 0.9069, 0.6573], ["Si", 0.5049, 0.851, 0.4672], ["Si", 0.1958, 0.4074, 0.7086], ["Si", 0.8414, 0.7071, 0.4401], ["O", 0.9132, 0.0377, 0.7098], ["O", 0.6373, 0.5523, 0.8183], ["O", 0.9975, 0.6294, 0.5457], ["Si", 0.3008, 0.5497, 0.5121], ["O", 0.652, 0.5541, 0.2506], ["O", 0.7797, 0.9269, 0.3548], ["Si", 0.7473, 0.8479, 0.409], ["O", 0.6505, 0.0525, 0.3086], ["O", 0.059, 0.8882, 0.5216], ["O", 0.9218, 0.0243, 0.8794], ["Si", 0.8038, 0.2898, 0.4426], ["O", 0.1728, 0.3246, 0.2156], ["Si", 0.0559, 0.7013, 0.6641], ["Si", 0.5168, 0.8354, 0.627], ["O", 0.4085, 0.6869, 0.4809], ["O", 0.6352, 0.164, 0.9096], ["O", 0.1744, 0.251, 0.7218], ["O", 0.8841, 0.7905, 0.8326], ["Si", 0.647, 0.9082, 0.3171], ["O", 0.0554, 0.4141, 0.7222], ["O", 0.13, 0.47, 0.8184], ["O", 0.5112, 0.3788, 0.8982], ["Si", 0.2166, 0.8884, 0.865], ["O", 0.4939, 0.9627, 0.6121], ["O", 0.2604, 0.6434, 0.3804], ["Y", 0.7777, 0.3534, 0.7007], ["Si", 0.9043, 0.5452, 0.3663], ["O", 0.794, 0.6171, 0.4919], ["O", 0.2019, 0.5044, 0.2895], ["O", 0.3027, 0.3336, 0.3019], ["O", 0.1386, 0.7754, 0.7152], ["O", 0.3863, 0.6902, 0.8279], ["Si", 0.4338, 0.4039, 0.3417], ["Si", 0.0877, 0.3212, 0.4348], ["O", 0.38, 0.4704, 0.5328], ["O", 0.8542, 0.9401, 0.5759], ["O", 0.8885, 0.6011, 0.6808], ["O", 0.2332, 0.444, 0.649], ["O", 0.9562, 0.0757, 0.2486], ["O", 0.5112, 0.7965, 0.3502], ["O", 0.1446, 0.728, 0.8854], ["O", 0.166, 0.2084, 0.5555], ["Si", 0.5534, 0.0555, 0.7579], ["Si", 0.0305, 0.1307, 0.7528], ["Si", 0.1486, 0.519, 0.3446], ["O", 0.7016, 0.6806, 0.4078], ["Si", 0.7811, 0.0569, 0.6931], ["Si", 0.7339, 0.8275, 0.6093], ["O", 0.554, 0.0546, 0.8188], ["O", 0.7118, 0.3481, 0.252], ["O", 0.6804, 0.03, 0.7413], ["O", 0.8407, 0.3955, 0.4914], ["Si", 0.564, 0.6312, 0.2698], ["O", 0.4323, 0.3136, 0.5911], ["O", 0.8564, 0.3814, 0.7806], ["O", 0.9206, 0.2339, 0.4495], ["O", 0.425, 0.8897, 0.4234], ["O", 0.9442, 0.67, 0.408], ["O", 0.594, 0.2564, 0.6416], ["O", 0.8441, 0.3949, 0.3935], ["O", 0.3761, 0.7134, 0.6521], ["O", 0.5392, 0.3405, 0.3248], ["O", 0.3582, 0.4379, 0.8355], ["O", 0.6575, 0.8024, 0.8129], ["O", 0.5076, 0.1518, 0.549], ["O", 0.2712, 0.0554, 0.7186], ["Y", 0.5039, 0.1079, 0.367], ["O", 0.5746, 0.764, 0.5859], ["O", 0.1435, 0.2065, 0.4403], ["Si", 0.7508, 0.6256, 0.6908], ["O", 0.2277, 0.8921, 0.8038], ["O", 0.75, 0.7102, 0.64], ["H", 0.0924, 0.2349, 0.2269], ["H", 0.9459, 0.0573, 0.2848], ["H", 0.8615, 0.0381, 0.236], ["H", 0.7105, 0.2655, 0.2658], ["H", 0.5766, 0.3452, 0.8937], ["H", 0.0946, 0.7068, 0.9175], ["H", 0.9566, 0.0532, 0.9136], ["H", 0.7335, 0.1992, 0.9028]]}, "structure_after_r2scan": {"lattice_angstrom": [[10.97, 0.0, 0.0], [-5.485, 9.5, 0.0], [0.0, 0.0, 26.175]], "sites_fractional": [["W", 0.1839, 0.6861, 0.0669], ["S", 0.8494, 0.3519, 0.0067], ["S", 0.8508, 0.3531, 0.1267], ["W", 0.3497, 0.0193, 0.0676], ["S", 0.0173, 0.6864, 0.0069], ["S", 0.0165, 0.6858, 0.1266], ["W", 0.1838, 0.1861, 0.0669], ["S", 0.8502, 0.8522, 0.0065], ["S", 0.8499, 0.8525, 0.1267], ["W", 0.3502, 0.5196, 0.0672], ["S", 0.0169, 0.1855, 0.0065], ["S", 0.0151, 0.1848, 0.1257], ["W", 0.5168, 0.853, 0.0674], ["S", 0.1842, 0.5199, 0.0068], ["S", 0.183, 0.5195, 0.1267], ["W", 0.5167, 0.3531, 0.0669], ["S", 0.1843, 0.0196, 0.0071], ["S", 0.1827, 0.0195, 0.1272], ["W", 0.6836, 0.686, 0.0666], ["S", 0.3501, 0.3533, 0.007], ["S", 0.3507, 0.3527, 0.1267], ["W", 0.8494, 0.0184, 0.0664], ["S", 0.5164, 0.6868, 0.0074], ["S", 0.5179, 0.6866, 0.1268], ["W", 0.6833, 0.1862, 0.0671], ["S", 0.3506, 0.8533, 0.0074], ["S", 0.3497, 0.8522, 0.1274], ["W", 0.8499, 0.519, 0.0666], ["S", 0.5152, 0.1857, 0.0078], ["S", 0.5169, 0.1867, 0.1273], ["W", 0.017, 0.8531, 0.0668], ["S", 0.6831, 0.5191, 0.0066], ["S", 0.684, 0.5195, 0.1266], ["W", 0.0168, 0.3529, 0.0665], ["S", 0.6828, 0.0192, 0.0073], ["S", 0.6842, 0.0197, 0.1271], ["Y", 0.4314, 0.2515, 0.6926], ["O", 0.5546, 0.8895, 0.8903], ["O", 0.12, 0.9558, 0.879], ["Si", 0.8384, 0.517, 0.5241], ["Si", 0.5093, 0.4929, 0.86], ["Si", 0.9908, 0.3677, 0.7812], ["Y", 0.9968, 0.0368, 0.5141], ["Si", 0.235, 0.5811, 0.6245], ["O", 0.3696, 0.2565, 0.49], ["Si", 0.2929, 0.5277, 0.807], ["O", 0.3153, 0.5169, 0.7451], ["Si", 0.3269, 0.3053, 0.5429], ["O", 0.2421, 0.5901, 0.5634], ["O", 0.3894, 0.3873, 0.4006], ["Si", 0.3106, 0.2371, 0.432], ["O", 0.538, 0.6359, 0.8906], ["Si", 0.7363, 0.714, 0.7999], ["O", 0.9684, 0.2092, 0.7862], ["O", 0.6427, 0.8051, 0.27], ["O", 0.101, 0.3778, 0.3771], ["Si", 0.2594, 0.9145, 0.7422], ["O", 0.7726, 0.7226, 0.7394], ["O", 0.5266, 0.9419, 0.5173], ["O", 0.6245, 0.4672, 0.6993], ["O", 0.2719, 0.8713, 0.5509], ["O", 0.4112, 0.9219, 0.7343], ["O", 0.5203, 0.5721, 0.3277], ["O", 0.571, 0.2011, 0.7377], ["Si", 0.6772, 0.4511, 0.2866], ["O", 0.6463, 0.1655, 0.4335], ["Si", 0.4394, 0.9826, 0.5557], ["O", 0.8921, 0.8784, 0.4425], ["Si", 0.3693, 0.8062, 0.3691], ["O", 0.0982, 0.5885, 0.6425], ["O", 0.3328, 0.1285, 0.4003], ["O", 0.1666, 0.4454, 0.4759], ["O", 0.7118, 0.4298, 0.5656], ["O", 0.0277, 0.5581, 0.3319], ["O", 0.7933, 0.5518, 0.3274], ["O", 0.3423, 0.9099, 0.3362], ["Si", 0.0994, 0.7992, 0.5574], ["Si", 0.5687, 0.2892, 0.5843], ["O", 0.3689, 0.9817, 0.8911], ["O", 0.8164, 0.1956, 0.6636], ["Si", 0.5275, 0.0202, 0.878], ["O", 0.4191, 0.5559, 0.236], ["O", 0.6569, 0.8813, 0.4495], ["Si", 0.9941, 0.951, 0.8457], ["O", 0.0545, 0.03, 0.7907], ["Si", 0.2724, 0.431, 0.2603], ["Si", 0.5352, 0.7592, 0.8563], ["O", 0.0745, 0.8093, 0.619], ["O", 0.6758, 0.9049, 0.6568], ["Si", 0.503, 0.8495, 0.4676], ["Si", 0.1922, 0.4041, 0.7079], ["Si", 0.8396, 0.7044, 0.4403], ["O", 0.9124, 0.036, 0.7081], ["O", 0.6345, 0.5504, 0.8168], ["O", 0.9956, 0.6279, 0.5458], ["Si", 0.2978, 0.5483, 0.5122], ["O", 0.6535, 0.5586, 0.2507], ["O", 0.7732, 0.9226, 0.3557], ["Si", 0.7439, 0.8437, 0.4096], ["O", 0.645, 0.0519, 0.3119], ["O", 0.0564, 0.8866, 0.5214], ["O", 0.9202, 0.0225, 0.8778], ["Si", 0.8013, 0.2883, 0.4424], ["O", 0.1668, 0.3305, 0.2175], ["Si", 0.0541, 0.6998, 0.6638], ["Si", 0.5131, 0.833, 0.6272], ["O", 0.4048, 0.6852, 0.4808], ["O", 0.6339, 0.1617, 0.9091], ["O", 0.1724, 0.2485, 0.7214], ["O", 0.8816, 0.7879, 0.8317], ["Si", 0.642, 0.907, 0.3181], ["O", 0.0506, 0.4084, 0.7212], ["O", 0.1266, 0.4669, 0.8172], ["O", 0.5019, 0.368, 0.8939], ["Si", 0.2163, 0.8867, 0.8641], ["O", 0.4888, 0.9597, 0.6123], ["O", 0.2526, 0.6471, 0.3829], ["Y", 0.7762, 0.3508, 0.7], ["Si", 0.9012, 0.5433, 0.3661], ["O", 0.7918, 0.6153, 0.4924], ["O", 0.2126, 0.5167, 0.2917], ["O", 0.302, 0.3364, 0.302], ["O", 0.1381, 0.773, 0.7147], ["O", 0.3835, 0.6881, 0.8268], ["Si", 0.4339, 0.4064, 0.3412], ["Si", 0.086, 0.3204, 0.4346], ["O", 0.377, 0.4696, 0.5334], ["O", 0.8509, 0.9362, 0.5758], ["O", 0.8868, 0.6005, 0.6803], ["O", 0.2288, 0.4404, 0.6481], ["O", 0.9556, 0.08, 0.2506], ["O", 0.5034, 0.7936, 0.3499], ["O", 0.1442, 0.7245, 0.8822], ["O", 0.1646, 0.2055, 0.5548], ["Si", 0.5531, 0.0534, 0.7577], ["Si", 0.0282, 0.1273, 0.7521], ["Si", 0.1488, 0.522, 0.3455], ["O", 0.6987, 0.6766, 0.4086], ["Si", 0.7802, 0.0557, 0.6921], ["Si", 0.7294, 0.8239, 0.609], ["O", 0.5528, 0.0511, 0.8183], ["O", 0.7147, 0.354, 0.2518], ["O", 0.6813, 0.0304, 0.7405], ["O", 0.8409, 0.395, 0.4911], ["Si", 0.5635, 0.6335, 0.2694], ["O", 0.4312, 0.3125, 0.5903], ["O", 0.8521, 0.3759, 0.7794], ["O", 0.9185, 0.2331, 0.4486], ["O", 0.4251, 0.891, 0.4243], ["O", 0.9428, 0.667, 0.4087], ["O", 0.5911, 0.2532, 0.6411], ["O", 0.8365, 0.3918, 0.393], ["O", 0.373, 0.7101, 0.6522], ["O", 0.5392, 0.3434, 0.3243], ["O", 0.3545, 0.4348, 0.8335], ["O", 0.6546, 0.8007, 0.812], ["O", 0.5044, 0.1493, 0.5487], ["O", 0.2709, 0.0526, 0.7173], ["Y", 0.5046, 0.11, 0.3665], ["O", 0.5703, 0.7619, 0.5856], ["O", 0.1429, 0.2067, 0.44], ["Si", 0.7487, 0.6237, 0.6905], ["O", 0.2286, 0.8925, 0.8028], ["O", 0.7442, 0.7055, 0.6394], ["H", 0.0896, 0.2382, 0.2282], ["H", 0.9533, 0.0347, 0.2824], ["H", 0.8671, 0.0198, 0.234], ["H", 0.7144, 0.2704, 0.2637], ["H", 0.5776, 0.348, 0.8968], ["H", 0.0981, 0.7, 0.915], ["H", 0.9561, 0.0562, 0.9116], ["H", 0.7322, 0.1903, 0.9079]]}, "definitions": "The barrier for holes is the channel's valence edge less the insulator's, and that for electrons is the insulator's conduction edge less the channel's. By our own rule, the glass's valence edge passes over one filled level for every 20 anions, which in oxides usually puts it 0.2 to 0.7 eV under the highest, and with nitrogen can put it further. Its conduction edge passes over up to as many empty levels that are spread over fewer than ten atoms.", "run_times": ["r²SCAN and HSE06 on the channel in our DFT code, 2 runs (3 to 12 atoms): 22 to 28 s each on 16 vCPUs (AMD EPYC, Intel Xeon).", "melt, quench and vibrations of the glass with PET-MAD, 6 runs (115 atoms): 2,351 to 2,452 s each on 4 vCPUs (AMD EPYC).", "r²SCAN relaxation of the glass in our DFT code, 6 runs (115 atoms): 103 to 440 s each on 16 vCPUs (AMD EPYC).", "levels of the glass in our DFT code, once with HSE06 and twice with dielectric-dependent PBE0, 6 runs (115 atoms): 226 to 365 s each on 16 vCPUs (AMD EPYC).", "melt and quench of the film with PET-MAD, 16 runs (136 atoms): 874 to 1,687 s each on 4 vCPUs (AMD EPYC, Intel Xeon).", "relaxation of the sheet on the film with PET-MAD and D3, 16 runs (172 atoms): 528 to 1,140 s each on 4 vCPUs (AMD EPYC).", "r²SCAN+rVV10 relaxation of the stack in our DFT code, 16 runs (172 atoms): 67 to 149 s each on 16 vCPUs (AMD EPYC, Intel Xeon)."]}